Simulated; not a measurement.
{"property": "capture of carriers at a defect's level", "host": "4H-SiC", "formula": "SiC", "space_group": "P6_3mc", "defect": "Be on a site of Si next to an interstitial H", "symbol": "Be_Si–H_i", "level": "(0/-1)", "lies_on": "the quasi-cubic site of Si", "series": ["Capture at the levels of Be_Si–H_i in 4H-SiC", "Capture at the (0/-1) level of Be_Si in 4H-SiC, alone and with a neighbouring defect", "Capture at the (0/-1) level of H_i in 4H-SiC, alone and with a neighbouring defect"], "method": "Every value is calculated by DFT, and not measured, in our plane-wave PAW DFT code. Each is under its method's name: the screened hybrid HSE06; DD-r²SCAN, which is r²SCAN with a share of 1/ε∞ = 0.151 of unscreened exact exchange; the middle-range hybrid HISS; or plain r²SCAN, whose gap is too narrow. The cell has 160 sites, on r²SCAN's lattice, with a shifted 2×2×2 k-mesh and smooth cutoffs centred on 480 eV (HSE06 and HISS) and 510 eV (DD-r²SCAN and r²SCAN). Each charge's start came from a search of many sites, shapes and spins in r²SCAN and HSE06, on an earlier build. HSE06 relaxed those starts. To find two states that a downhill path joins, one charge's structure is then given the other charge and relaxed. Each method relaxed both states at those spins, and followed each along the line through the minima, with closed shells kept unpolarised. Lower electronic states were searched for at both minima's structures, and not at the other points. The points take a looser SCF tolerance than the default, which moved a test's energy by under 0.2 meV. Where the carrier leaves its orbital on the defect, the difference of the two curves is extended as a straight line. Levels have Kumagai and Oba's correction (Phys. Rev. B 89, 195205), and count from that method's own band edges. The ions beyond the cell are added, as a second vibration that a point charge displaces, to the relaxation energies, Huang–Rhys factors, light, barriers and cross-sections. Cross-sections follow Alkauskas, Yan and Van de Walle (Phys. Rev. B 90, 075202), on each method's anharmonic curves. All take HSE06's electron–phonon coupling with the bands within 26 meV of the edge, uncorrected for the cell's charge, and a point charge's Sommerfeld factor at HSE06's harmonic mean mass. That analysis is by our own code. There is no spin–orbit coupling, dispersion term, vibrational entropy or narrowing of the gap by vibrations.", "lab_check": {"result": "This kind missed most of the marks that were set before it was compared with measurements. Only its levels passed. The figures are HSE06's, mostly for Si, Ge and GaN, and no gate oxide or silicon nitride was checked.", "levels": "Passed in HSE06 and DD-r²SCAN, and missed in the other two. 55 of 57 were found, and missed by 0.13 eV on average (10% of the gap), and by up to 0.67. DD-r²SCAN's missed by 0.13, HISS's by 0.18 and r²SCAN's by 0.28. Differences within a host missed by 0.14 eV, which is 90% of their mean size, though those over 0.2 eV had the right sign in 93% of pairs. The only three in oxides (Ga₂O₃ and ZnO) were all about 0.4 eV too shallow (34 to 71% of their depth). HSE06's gaps of GaN and AlN are 8% too narrow, and the other hybrids' 5 to 16% too wide. Oxides' gaps may be further off.", "relaxation_energies": "Missed. 20 were too large by 0.17 eV on average (53% of the measured mean), as an offset and not a factor, and the other hybrids' were larger still. In GaN about 0.07 eV of that comes from how the measured ones are defined. Changes within a host were good to 28%, and those over 0.1 eV had the right sign in 96% of pairs. Ten phonon energies were 37% too low, largely as they leave out the ions beyond the cell.", "light": "Missed. All 16 energies were too low, by 0.45 eV on average (17%; DD-r²SCAN's missed by 12% and HISS's by 11%) and by up to 1.3 in ZnO, though changes over 0.2 eV within a host all had the right sign. Ten widths in GaN were within 11% on average, but their order was unreliable.", "cross_sections": "Missed badly. 30 of 44 got a value. The 16 that release under three times their relaxation energy were off by a median factor of 10, and by up to 10⁵. The other 14 were off by a median factor of about 6,000, and by up to 10¹⁰ or more, nearly all too low, as were all 7 at attractive centres.", "barriers": "Missed. The cross-sections' own had a value for only 11, which missed by 0.02 eV on average, or as much as their size. Of the 16 classical barriers on the curves, 8 were under 0.1 eV, and the rest were 0.12 to 2.3 eV. So a high barrier or a small cross-section here doesn't show that the real capture is slow."}, "known_error": "A random sample, of 69 levels of 25 defects, was repeated in HSE06 in a cell about twice as large, at one k-point. In gaps over 2 eV the levels moved by 0.3% of the gap on average, the relaxation energies by 1.5% of their mean and the barriers by 5% of theirs. In narrower gaps those were 1.3%, 7% and 27%, the last mostly in a few cases. Cross-sections typically moved under twofold, but at worst by over 10⁵ (in Ge). By the later, fuller set of those repeats, about one in nine distances between the minima, and one in seven Huang–Rhys factors, moved by 10% or more. Searching 26 crossings in all coordinates changed their barriers by about 20% of their mean, and lowered 5 by over 0.1 eV. In a small cell, VASP's HSE06 repeated 172 sums of the two relaxation energies to 0.3% of their mean in the wider gaps, and to 0.5% in the narrower. In one more it ended in another electronic state, and was 55% higher. A barrier that rests on an extended curve is rough. Searching 61 defects again, with three times the random moves, found a lower state at 7 of their 183 stable charges (4%).", "definitions": "Q is the mass-weighted distance along the straight line from the higher charge's minimum (x = 0) to the lower's (x = 1). A charge's relaxation energy is its energy at the other's structure above its own minimum. Its phonon energy is from the cell's curvature along Q about that minimum, and its Huang–Rhys factor counts the phonons in its relaxation. A barrier on the curves is the least classical energy at which the two states meet, with the carrier at its band's edge. Tunnelling or a crossing off the line can make a real activation energy far lower, and a repulsive centre's field adds to it. Marcus's is (released − λ)²/4λ, for the mean relaxation energy λ, where the two are within twofold. A capture is inverted if it releases more than the final charge's relaxation energy. Light's energies are vertical ones, between the level and that band's edge. They're given where they lie in the gap and both charges keep the carrier on the defect, and don't show that it glows. A width is at half height, for a Gaussian. It takes one vibration along the line for all those in the cell, and so is narrower than they would give wherever soft and stiff ones both take part. A cross-section is for direct capture by many phonons alone, into one final structure, and is the coefficient over √(3kT/m), with the density-of-states mass. It leaves out capture through excited or hydrogen-like states, other vibrations, Auger capture and light, so a real one can be far larger. The carrier is taken to be in its band, though many oxides trap holes by themselves. A host's atom between the sites, with an empty site beside it, has sometimes just swung aside by about 1 Å, with its bonds whole. A small v is a vacancy.", "notes_with_values_in_HSE06_unless_they_name_another_method": ["Some of these results are doubtful; see the notes after them."], "band_gap_eV": {"HSE06": 3.14, "DD-r²SCAN": 3.5, "HISS": 3.68, "r²SCAN": 2.61}, "level_above_valence_band_eV": {"HSE06": 0.28, "DD-r²SCAN": 0.44, "HISS": 0.51}, "distance_between_the_minima_u½Å": {"HSE06": 0.79, "DD-r²SCAN": 0.88, "HISS": 1.11}, "longest_move_of_an_atom_Å": {"HSE06": 0.15, "DD-r²SCAN": 0.17, "HISS": 0.23}, "part_of_each_relaxation_energy_from_ions_beyond_the_cell_eV": 0.09, "states": [{"charge": 0, "net_spin_μB": 1, "structure_in_HSE06": "One Be lies 0.65 Å from a 4-fold site of Si, with 1 H at 1.67 Å and 3 C at 1.74 to 2.00 Å. One H lies between the sites, with 1 C at 1.08 Å. Those two atoms are 1.67 Å apart.", "relaxation_is_a_rough_one_from_an_extended_curve_in": "HSE06, DD-r²SCAN and HISS", "relaxation_energy_eV": {"HSE06": 0.25, "DD-r²SCAN": 0.28, "HISS": 0.49}, "phonon_energy_meV": {"HSE06": 49, "DD-r²SCAN": 49, "HISS": 52}, "Huang_Rhys_factor": {"HSE06": 4.1, "DD-r²SCAN": 4.7, "HISS": 8.4}}, {"charge": -1, "net_spin_μB": 0, "structure_in_HSE06": "One Be lies 0.59 Å from a 4-fold site of Si, with 1 H at 1.62 Å and 3 C at 1.80 Å. One H lies between the sites, with 1 C at 1.07 Å. Those two atoms are 1.62 Å apart.", "relaxation_energy_eV": {"HSE06": 0.44, "DD-r²SCAN": 0.52, "HISS": 0.76}, "phonon_energy_meV": {"HSE06": 73, "DD-r²SCAN": 75, "HISS": 77}, "Huang_Rhys_factor": {"HSE06": 5.5, "DD-r²SCAN": 6.5, "HISS": 9.4}}], "electron_capture": {"reaction": "Be_Si–H_i(0) + e⁻ → Be_Si–H_i(-1)", "centre": "neutral", "energy_released_eV": {"HSE06": 2.86, "DD-r²SCAN": 3.06, "HISS": 3.17}, "Marcus's_barrier_eV": {"HSE06": "over 2.5", "DD-r²SCAN": "over 2.5", "HISS": "over 2.5"}, "emitted_light_eV": {"HSE06": 2.42, "DD-r²SCAN": 2.54, "HISS": 2.41}, "its_width_at_0_K_eV": {"HSE06": 0.47, "DD-r²SCAN": 0.51, "HISS": 0.56}, "doubts_on_the_cross_section": "In HSE06 the capture releases over three times its relaxation energy, where one vibration gives far too little, and other routes usually take over.", "direct_multiphonon_cross_section_at_300_K_cm²": {"HSE06": "under 1e-24", "DD-r²SCAN": "under 1e-24", "HISS": "under 1e-24"}, "in_HSE06": {"coupling_eV_per_u½Å": 0.021, "coupling_taken_at": "Be_Si–H_i(0)", "Sommerfeld_factor_at_300_K": 1.0}}, "hole_capture": {"reaction": "Be_Si–H_i(-1) + h⁺ → Be_Si–H_i(0)", "centre": "attractive", "energy_released_eV": {"HSE06": 0.28, "DD-r²SCAN": 0.44, "HISS": 0.51}, "barrier_rests_on_an_extended_curve_in": "HSE06, DD-r²SCAN and HISS", "barrier_on_the_curves_eV": {"HSE06": 0.0, "DD-r²SCAN": 0.03, "HISS": 0.0}, "Marcus's_barrier_eV": {"HSE06": 0.0, "DD-r²SCAN": 0.0, "HISS": 0.0}, "absorbed_light_that_frees_the_carrier_eV": {"HSE06": 0.72, "DD-r²SCAN": 0.96, "HISS": 1.27}, "doubts_on_the_cross_section": "A value over 2.6e-14 cm² passes what s-wave scattering allows at 300 K, so it only shows that the capture is very fast.", "direct_multiphonon_cross_section_at_300_K_cm²": {"HSE06": 2.1e-12, "DD-r²SCAN": 1.6e-12, "HISS": 3.2e-12}, "its_range_among_the_hybrids_in_decades": 0.3, "in_HSE06": {"coupling_eV_per_u½Å": 0.23, "coupling_taken_at": "Be_Si–H_i(0)", "Sommerfeld_factor_at_300_K": 13.0, "coefficient_at_300_K_cm³_per_s": 1.9e-05, "cross_section_cm²": {"150 K": 4.2e-12, "450 K": 1.3e-12}, "its_activation_energy_near_300_K_eV": -0.03}}, "agreement_between_methods": {"the_level_lies": {"in the gap's lower half": "HSE06, DD-r²SCAN and HISS"}, "the_lower_barrier_on_the_curves_is": {"the hole's": "HSE06, DD-r²SCAN and HISS"}, "the_electron's_capture_is": {"inverted": "HSE06, DD-r²SCAN and HISS"}, "the_hole's_capture_is": {"inverted": "HSE06, DD-r²SCAN and HISS"}, "range_of_λ_among_the_hybrids_as_percent_of_its_mean": 62}, "atoms_in_HSE06": {"orbital_that_takes_the_carrier": "By Löwdin's projections at x = 0.5 and one k-point, which can make like atoms differ, it has 32% on C4 (mostly p), 8% on C2 (mostly p) and 7% on C3 (mostly p), and 13% on the half of the atoms that is furthest from the defect.", "bonds_and_near_distances_that_change_most_Å_from_0_to_-1": ["C4–Be1 2.002 → 1.796", "C2–Be1 1.739 → 1.798", "C3–Be1 1.740 → 1.796", "Si4–C4 1.878 → 1.853", "Si6–C4 1.870 → 1.846", "Si5–C2 1.870 → 1.846"], "columns": "atom | place at x = 0, in Å from the defect's middle | move to x = 1, in Å | moments at x = 0 and 1, in μB | Bader charges likewise", "nearest_atoms": ["H1 | 0.01 -0.11 0.83 | 0.00 0.07 0.02 | 0.01 0.00 | -0.09 -0.08", "Be1 | -0.01 0.11 -0.83 | 0.00 -0.14 0.05 | 0.06 0.00 | 1.66 1.66", "C1 | 0.00 -0.05 1.90 | 0.00 0.01 0.02 | 0.01 0.00 | -2.13 -2.15", "C2 | 1.56 0.85 -0.87 | -0.01 0.01 0.01 | 0.06 0.00 | -2.87 -2.89", "C3 | -1.57 0.86 -0.87 | 0.02 0.01 0.01 | 0.06 0.00 | -2.87 -2.90", "C4 | 0.00 -1.90 -0.88 | 0.00 0.07 0.01 | 0.35 0.00 | -2.50 -2.90", "Si1 | 1.56 -0.94 2.38 | 0.00 0.00 -0.01 | 0.00 0.00 | 2.87 2.87", "Si2 | -1.57 -0.93 2.38 | 0.00 0.00 -0.01 | 0.00 0.00 | 2.87 2.87", "Si3 | 0.00 1.76 2.37 | 0.00 0.01 0.01 | 0.00 0.00 | 2.87 2.87", "Si4 | 0.00 -1.82 -2.75 | 0.00 -0.01 0.04 | 0.03 0.00 | 2.85 2.85", "Si5 | 1.52 2.60 -0.20 | 0.00 -0.01 -0.01 | 0.01 0.00 | 2.86 2.86", "Si6 | -1.56 -2.67 -0.18 | 0.04 0.01 -0.03 | 0.03 0.00 | 2.86 2.86"]}, "curves_in_HSE06": {"columns": "x | Q in u½Å | the cell's energy in eV above its own minimum, of Be_Si–H_i(0) | of Be_Si–H_i(-1). Brackets mark a point that the curve leaves out, as one charge's electrons are changing their state there or before it, and a dash one that wasn't obtained.", "points": ["-3.63 | -2.86 | 2.592 | 5.380", "-1.76 | -1.38 | 0.605 | 2.213", "-0.92 | -0.72 | 0.161 | 1.159", "0.00 | 0.00 | 0.000 | 0.348", "0.25 | 0.20 | 0.011 | 0.202", "0.50 | 0.39 | 0.040 | 0.092", "0.75 | 0.59 | 0.086 | 0.024", "1.00 | 0.79 | (0.118) | 0.000", "1.61 | 1.27 | (0.262) | 0.163", "2.15 | 1.69 | (0.703) | 0.639", "2.64 | 2.07 | (1.469) | 1.445", "3.10 | 2.44 | – | 2.655"]}, "host_crystal": {"primitive_cell_Å": ["3.0779 0.0000 0.0000", "-1.5390 2.6655 0.0000", "0.0000 0.0000 10.0772"], "supercell_matrix": [[0, 4, 0], [2, -1, -1], [-5, -2, 0]], "nearest_image_Å": 12.3, "means_over_directions_in_r²SCAN": {"optical_permittivity": 6.64, "static_permittivity": 10.0, "mean_longitudinal_optical_phonon_meV": 121}, "masses_of_one_band_and_valley_in_HSE06": {"electron": {"density_of_states": 0.35, "harmonic_mean": 0.34}, "hole": {"density_of_states": 1.6, "harmonic_mean": 0.68}}}, "notes_on_the_results": {"notes_with_values_in_HSE06_unless_they_name_another_method": ["This Be_Si–H_i(-1) lies 0.05 eV above the lowest that was found at that charge, which lies on the hexagonal site of Si. The level between the two charges' lowest states, which needs a change of site, is at 0.24 eV from the valence band's edge.", "In r²SCAN a carrier spread over the cell on relaxing, so there are no values."]}, "run_times": ["HSE06 relaxation and search for lower electronic states in our DFT code, 3 runs (161 atoms): 24 to 31 s each on one H100.", "HSE06 in our DFT code: both charges' relaxations, the points of both curves, and the searches for lower electronic states (161 atoms): 221 s on one H100.", "HSE06 relaxation of the perfect supercell, and band edges in the primitive cell, in our DFT code (160 atoms): 14 s on one H200.", "HSE06 electron–phonon couplings with the band edges in our DFT code (161 atoms): 128 s on one H100.", "DD-r²SCAN in our DFT code: both charges' relaxations, the points of both curves, and the searches for lower electronic states (161 atoms): 266 s on one H100.", "DD-r²SCAN relaxation of the perfect supercell, and band edges in the primitive cell, in our DFT code (160 atoms): 15 s on one H200.", "HISS in our DFT code: both charges' relaxations, the points of both curves, and the searches for lower electronic states (161 atoms): 288 s on one H100.", "HISS relaxation of the perfect supercell, and band edges in the primitive cell, in our DFT code (160 atoms): 38 s on one H200.", "r²SCAN in our DFT code: both charges' relaxations, the points of both curves, and the searches for lower electronic states (161 atoms): 667 s on 32 vCPUs (AMD EPYC).", "r²SCAN relaxation of the perfect supercell, and band edges in the primitive cell, in our DFT code (160 atoms): 17 s on 32 vCPUs (AMD EPYC)."]}